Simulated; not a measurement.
{"formula": "Ba2GdSbO6", "space_group": "R-3", "property": "magnetic ground state among collinear orders", "method": {"name": "r²SCAN", "program": "dft", "known_error": "On compounds whose moments are Gd's in our tests, it told rightly whether a magnet has a net moment or is an antiferromagnet in 74 of 88, and gave a net moment to 14 of the 68 antiferromagnets. Its competing phases and elements may have used any of our builds. Put on one zero, their energies agreed within 0.13 meV per atom in nine of ten, but about one magnetic run in fifty ended in another state."}, "notes": ["The moments are spins alone, and a site's is that within a sphere whose radius is about 0.4 of its atom's shortest bond.", "The values with spin–orbit coupling rest on a further run, with no atom moved and the spins started along c. All the others leave it out.", "The gap in r²SCAN is typically 20 to 30% too narrow, by our tests."], "caution": "Some of these results are doubtful; see the notes after them.", "values": {"magnetic_order": "ferromagnetic", "kind_of_order_is_decided_in_this_method": false, "net_moment_μB_per_formula_unit": 7.0, "magnetisation_T": 0.53, "site_moments_μB": {"Gd": 6.83}, "with_spin_orbit": {"sizes_of_spin_moments_μB": {"Gd": 6.81}, "net_spin_moment_μB_per_formula_unit": 6.97}, "without_it_on_the_same_k_points": {"sizes_of_spin_moments_μB": {"Gd": 6.83}, "net_spin_moment_μB_per_formula_unit": 7.0}, "list_of_orders": [{"order": "spins opposed in 2/3 of the Gd–Gd pairs at 6.00 Å", "energy_meV_per_magnetic_atom": -0.2}, {"order": "spins opposed in half of the Gd–Gd pairs at 6.00 Å", "energy_meV_per_magnetic_atom": -0.2}, {"order": "parallel spins", "energy_meV_per_magnetic_atom": 0}]}, "structure": {"cell": {"a": 6.009, "c": 14.685}, "sites": [["Ba", "6c", 0, 0, 0.2502], ["Gd", "3a", 0, 0, 0], ["Sb", "3b", 0, 0, 0.5], ["O", "18f", 0.0215, 0.4874, 0.2449]], "relaxed_in": "r²SCAN", "starting_structure": "a calculated one from the Alexandria database"}, "ground_state": {"method": "r²SCAN", "program": "dft", "energy_above_hull_meV_per_atom": 0}, "notes_on_the_results": {"notes": ["By their coarse meshes of k-points, the list's energies can be several meV off.", "The lowest orders that were compared lie within 1 meV per magnetic atom of each other, so in this method the crystal would order only below about 10 K, if at all, unless other pairs of spins couple more strongly.", "The magnetic order is undecided, since the lowest states are too close to rank with confidence. One of them has opposed spins and no net moment, and the values are for another.", "No state is clearly lower than this one, of those found from four collinear starts. The list's distances and energies, per Gd, are from rougher runs with fewer k-points, on the structure relaxed from parallel spins. With the full k-points, and relaxed only where that promised a gain, the best other state lies 0.2 meV per Gd lower. That is so slight that parallel spins are shown by convention. The gap depends on the order: in r²SCAN and on the same k-points, another state, with opposed spins and no net moment, has a gap that is 0.11 eV wider."]}}